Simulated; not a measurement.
{"formula": "Na2MgB4N4H20", "space_group": "I4_1/a", "property": "surface energy and band edges", "of": {"face": "(2 1 1)", "terminations": ["Na (out of Na3H2), with 2 H (out of MgH3) at 0.52 Å, H (out of BH3) at 0.82 Å, B (out of BH) at 1.04 Å, 2 H (out of B2N2H5) at 1.38 Å, H (out of 4 H) at 1.85 Å, 3 H (out of 4 H) at 2.17 Å, NH at 2.32 Å, B2N2H3 (out of B2N2H5) at 2.61 Å, H at 2.83 Å, H (out of BH) at 2.96 Å, BH2 (out of BH3) at 3.24 Å, MgH (out of MgH3) at 3.44 Å and NH at 3.61 Å beneath it as cut", "2 H (out of MgH3), with H (out of BH3) at 0.30 Å, B (out of BH) at 0.53 Å, 2 H (out of B2N2H5) at 0.86 Å, H (out of 4 H) at 1.33 Å, Na at 1.47 Å, 3 H (out of 4 H) at 1.65 Å, NH at 1.80 Å, B2N2H3 (out of B2N2H5) at 2.09 Å, H at 2.31 Å, H (out of BH) at 2.44 Å, BH2 (out of BH3) at 2.73 Å, MgH (out of MgH3) at 2.92 Å, NH at 3.09 Å, Na2H2 (out of Na3H2) at 3.45 Å and NH at 3.80 Å beneath it as cut"]}, "method": {"name": "r²SCAN on a slab", "program": "dft"}, "notes": ["The cut isn't flat, but goes round some atoms.", "The slab's two sides differ, so its energy and stress are their means, and any pair of numbers is in the order of the terminations.", "The slab is bare and stoichiometric. A learned potential (PET-OMat) chose its cut.", "The remaining notes are on the crystal's structure and ground state.", "The gap in r²SCAN is typically 20 to 30% too narrow, by our tests."], "caution": "Some of these results are doubtful; see the notes after them.", "values": {"mean_surface_energy_J_per_m2": null, "ionisation_energy_eV": null, "electron_affinity_eV": null}, "structure": {"origin_choice": 2, "cell": {"a": 9.368, "c": 12.299}, "sites": [["Na", "8c", 0, 0, 0], ["Mg", "4b", 0, 0.25, 0.625], ["B", "16f", 0.0444, 0.0049, 0.2288], ["N", "16f", 0.1302, 0.3769, 0.7221], ["H", "16f", -0.0115, 0.4081, 0.2992], ["H", "16f", 0.0675, 0.0831, 0.4646], ["H", "16f", 0.0653, 0.0417, 0.8122], ["H", "16f", 0.1126, 0.0684, 0.158], ["H", "16f", 0.1612, 0.0302, 0.5667]], "relaxed_in": "r²SCAN", "starting_structure": "a measured one from the Crystallography Open Database", "slab": {"atoms": 310, "thickness_A": 19.8, "surface_cell": {"a": 9.04, "b": 15.46, "gamma": 76.9}}}, "ground_state": {"method": "r²SCAN", "program": "dft", "energy_above_hull_meV_per_atom": 37, "magnetic_order": "none"}, "notes_on_the_results": {"notes": ["As cut, the slab has an electric field inside, from a polar cut or from charge that passes between its sides, and it wasn't relaxed. Another termination of this face needn't have one. Such a field tilts a slab's levels, and makes its energy depend on its thickness. So its figures are unreliable, and none is given as a value.", "The cut breaks 9.6 Na–H (2.30 to 2.42 Å) bonds per nm², besides 5.1 Na–H (2.75 Å) contacts, for the two new faces together."], "on_the_method": {"known_error": "None applies, since it gives no value."}}, "run_times": {"this_property": ["The learned potential PET-OMat, first guess at the structure, which DFT may not use (62 atoms): 14 s on 4 vCPUs (AMD EPYC).", "The learned potential PET-OMat, screening and relaxations of candidate slabs, 9 runs: from 10 s (at most 128 atoms) to 22 min (at most 128 atoms, 1 face) on 16 vCPUs (AMD EPYC), summing to 92 min.", "r²SCAN single point, 23 runs: from 9 s (62 atoms, 36 k-points) to 17 min (310 atoms, 24 k-points, cell with vacuum) on 16 vCPUs (AMD EPYC), summing to 74 min.", "r²SCAN relaxation in a fixed cell, 3 runs (4 k-points, cell with vacuum): from 66 s (186 atoms, 8 steps) to 2.2 min (310 atoms, 10 steps) on 16 vCPUs (AMD EPYC), summing to 5.4 min.", "r²SCAN single point with band energies (310 atoms, 6 k-points, bands at 12 k-points, cell with vacuum): 2.9 min on 16 vCPUs (AMD EPYC).", "r²SCAN single point with band energies, 2 runs (62 atoms, bands at 1 k-point): 8 s (2×2×2 k-mesh) and 9 s (16 k-points) on 4 vCPUs (AMD EPYC).", "HSE06 single point with band energies (62 atoms, 2×2×2 k-mesh, bands at 1 k-point): 14 s on 16 vCPUs (AMD EPYC).", "Together these used 47 vCPU-hours.", "These runs were for 7 cuts of its faces together."]}}